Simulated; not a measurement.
{"formula": "Ba6AsTe2I3", "space_group": "C2/m", "property": "Bader charges", "method": {"name": "r²SCAN+rVV10, with Bader's analysis of the density", "program": "our DFT code", "known_error": "In our tests on over 100 crystals, our DFT code's and VASP's mean charges of an element differed by 0.01 e in the median, and by about 0.3 e at most, in perchlorates, where our DFT code's match a calculation with all the electrons."}, "notes": ["A Bader charge is not an oxidation state: in a salt it's usually smaller, and in an alloy it also counts how the atoms share the space.", "Our own script averages the atoms' charges, and gives any maximum of the density on a bond between two like atoms of a non-metal or metalloid to those atoms.", "Electrons between the atoms, as in an electride, count as an atom's unless the density has a maximum there.", "The values leave out spin–orbit coupling."], "structure": {"cell": {"a": 8.522, "b": 14.704, "c": 8.492, "beta": 109.41}, "sites": [["Ba", "4i", 0.2401, 0, 0.7722], ["Ba", "8j", 0.2326, 0.1584, 0.2237], ["As", "2a", 0, 0, 0], ["Te", "4g", 0, 0.3343, 0], ["I", "2d", 0, 0.5, 0.5], ["I", "4h", 0, 0.1727, 0.5]], "relaxed_in": "r²SCAN+rVV10", "starting_structure": "a calculated one from the Alexandria database"}, "values": {"mean_charges_e": {"Ba": 1.29, "As": -1.97, "Te": -1.51, "I": -0.92}, "mean_basin_volumes_Å3": {"Ba": 30.8, "As": 48.1, "Te": 54.2, "I": 53.6}}, "ground_state": {"method": "r²SCAN+rVV10", "program": "our DFT code", "energy_above_hull_meV_per_atom": 0, "magnetic_order": "none"}, "run_times": {"this_property": ["Our DFT code, r²SCAN+rVV10 single point with Bader charges (12 atoms, 192 k-points): 23 s on 16 vCPUs (AMD EPYC)."]}}